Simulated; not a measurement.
{"formula": "KGe2Cl5", "space_group": "I4/mcm", "property": "spin–orbit splittings at the band edges", "method": {"name": "r²SCAN with spin–orbit coupling", "program": "dft", "known_error": "In our tests on 11 semiconductors with no atom heavier than tellurium, r²SCAN's split-off energies were typically 5% under the measured ones (in Carrier and Wei, arXiv:cond-mat/0403409), while its gaps are usually too narrow, and its spin splittings have had only one test against measurement (Sakano et al., arXiv:1205.3005)."}, "notes": ["The bands, and so the gap, were made self-consistent with spin–orbit coupling, with no atom moved.", "The crystal has an inversion, which with time reversal keeps every level twofold, so no band's spins are split.", "Coordinates of k are in the reciprocal axes of the conventional cell.", "The remaining notes are on the crystal's structure and ground state.", "The gap of a halide in r²SCAN+rVV10 is typically 25 to 35% too narrow, by our tests."], "structure": {"cell": {"a": 7.831, "c": 13.261}, "sites": [["K", "4a", 0, 0, 0.25], ["Ge", "8h", 0.2028, 0.7028, 0], ["Cl", "4c", 0, 0, 0], ["Cl", "16l", 0.1609, 0.6609, 0.3658]], "relaxed_in": "r²SCAN+rVV10", "starting_structure": "a calculated one from the Open Quantum Materials Database"}, "values": {"r²SCAN_gap_without_the_coupling_eV": 2.83, "r²SCAN_gap_with_the_coupling_eV": 2.83, "valence_top_at": "near k = (0.29, 0.29, 1)", "conduction_bottom_at": "Γ", "valence_spin_splitting_meV": 0, "valence_spin_splitting_coefficient_α_eV_Å": 0, "conduction_spin_splitting_meV": 0, "conduction_spin_splitting_coefficient_α_eV_Å": 0}, "ground_state": {"method": "r²SCAN+rVV10", "program": "dft", "energy_above_hull_meV_per_atom": 8, "magnetic_order": "none"}, "notes_on_the_results": {"notes": ["Without the coupling, neither edge is a threefold level that lies clear of the other bands, so no split-off energy is given."]}, "run_times": {"this_property": ["r²SCAN single point, 2 runs (16 atoms): 5 s (3×3×3 k-mesh) and 11 s (5×5×5 k-mesh) on 4 vCPUs.", "r²SCAN single point with band energies, 2 runs (16 atoms, 3×3×3 k-mesh): 7 s (bands at 13 k-points) and 8 s (bands at 22 k-points) on 4 vCPUs (AMD EPYC).", "r²SCAN+SOC single point with band energies (16 atoms, 3×3×3 k-mesh, with a search for the band edges over many further k-points): 19 s on 16 vCPUs (Intel Xeon).", "Together these used 7.1 vCPU-minutes."]}}